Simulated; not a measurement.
{"formula": "Nd4N2Te3", "space_group": "Pnma", "property": "refractive index and optical absorption", "method": {"name": "r²SCAN+rVV10 by independent particles, moved to HSE06's gap, without excitons, local fields, phonons or spin–orbit coupling", "program": "our DFT code", "known_error": "We have no test with 4f electrons held in the core, and in our tests on 54 other crystals with direct gaps over 1.2 eV, it missed the refractive index measured below the gap by 3% on average."}, "notes": ["If p, d or f levels of Te form a band edge, spin–orbit coupling mixes them, which can brighten a weak or forbidden transition, though not one that parity forbids, and can shrink the spread between polarisations. The 4f electrons of Nd are held in the core, so every transition from or to them is missing, and the real crystal can absorb light below these onsets.", "The onsets share the error of HSE06's gap. In our tests on six semiconductors with 4f electrons in the core, HSE06's gap was narrower than the measured one, mostly an edge of absorption, by 0.35 eV on average and by up to 0.6.", "The remaining notes are on the crystal's structure and ground state.", "Nd is calculated as trivalent, with its 4f electrons held in the core, so their moment and levels are left out. Its PAW file is pslibrary's, regenerated with an added f projector that was set by agreement with VASP.", "Without spin–orbit coupling, a narrow gap in r²SCAN+rVV10 of a compound of Sb, Te, Hg or Tl can be too wide as well as too narrow.", "The ground state's values with spin–orbit coupling are our DFT code's without it, plus the changes that VASP finds in r²SCAN, since our DFT code can't add it with our PAW files that hold 4f electrons in the core."], "caution": "Some of these results are doubtful; see the notes after them.", "structure": {"cell": {"a": 7.368, "b": 11.729, "c": 11.341}, "sites": [["Nd", "4c", 0.0916, 0.25, 0.1592], ["Nd", "4c", 0.2281, 0.25, 0.5308], ["Nd", "8d", 0.1462, 0.0496, 0.89], ["N", "8d", 0.0532, 0.622, 0.9674], ["Te", "4c", 0.4158, 0.25, 0.775], ["Te", "8d", 0.0657, 0.5792, 0.6357]], "relaxed_in": "r²SCAN+rVV10", "starting_structure": "a calculated one from the Materials Project"}, "values": {"refractive_index_at_long_wavelengths": 2.86, "electronic_permittivity": 8.2, "refractive_index_at_589_nm": 3.35, "refractive_index_at_589_nm_by_polarisation": {"along a": 3.13, "along b": 3.64, "along c": 3.25}, "birefringence_at_long_wavelengths": 0.157, "birefringence_at_589_nm": 0.504, "abbe_number": null, "onset_of_direct_absorption_at_1_per_μm_eV": 1.9, "onset_above_band_gap_eV": 0.55, "onset_of_direct_absorption_at_10_per_μm_eV": 2.53, "direct_absorption_at_589_nm_per_μm": 2.9, "efficiency_of_an_ideal_solar_cell_0.5_μm_thick_by_direct_absorption_percent": 17.8}, "ground_state": {"method": "r²SCAN+rVV10", "program": "our DFT code", "energy_above_hull_meV_per_atom": 0, "magnetic_order_without_4f_moments": "none"}, "notes_on_the_results": {"notes": ["Every transition is moved up by 0.41 eV, which makes the least direct gap 1.60 eV, as in HSE06. The band gap in HSE06 is 1.36 eV, and without phonons nothing is absorbed between the two.", "The transition across r²SCAN+rVV10's least direct gap, at Γ, is forbidden or nearly so: its Kane energy 2|p|²/m is under 0.01 eV. The first transition at that point whose mean Kane energy is 1 eV or more lies 1.17 eV higher.", "Direct absorption that is under 1 per μm, but can still matter in a thick piece, begins at the least direct gap of 1.60 eV.", "Some polarisation reaches 1 per μm at 1.78 eV, and at 2.16 eV all of them do, a spread of 0.37 eV. By axis, it is first reached at 1.78 eV along a, 1.93 eV along b and 2.16 eV along c.", "Up to 9 eV, the mean ε₂, smoothed by 0.1 eV, has a peak of 12 at 4.9 eV.", "Light of 589 nm lies above the direct gap, so the index there is the real part of a complex one, which we haven't tested and which can change fast with the wavelength. The mean index rises by 0.2537 from 656 to 486 nm, for an Abbe number of 9.3, which doesn't count, since the crystal absorbs at or near those wavelengths.", "Sunlight (AM1.5G) offers 34.4 mA/cm² above the band gap of 1.36 eV, of which a film 500 nm thick on a mirror, with no reflection at its front, absorbs 18.5 by direct transitions. With only the radiative loss of a perfect absorber with that gap, a film's efficiency would be 17.8%.", "The remaining notes are on the crystal's structure and ground state.", "Learned potentials relaxed some other structures of this formula and put them higher, and DFT didn't calculate them, so one may still be lower."]}, "run_times": {"this_property": ["Our DFT code, HSE06 single point with band energies (36 atoms, 8 k-points, bands at 5 k-points): 8.9 min on 32 vCPUs (AMD EPYC).", "Our DFT code, r²SCAN+rVV10 single point with independent-particle optics (36 atoms, 45 k-points, 458 bands, k·p interpolation between the k-points): 1.9 min on 16 vCPUs (AMD EPYC).", "Our DFT code, r²SCAN+rVV10 single point with independent-particle optics (36 atoms, 45 k-points, 1 k-point for the optics, 135 empty bands): 67 s on 16 vCPUs (AMD EPYC).", "Together these used 5.5 vCPU-hours."]}}